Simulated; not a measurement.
{"formula": "Co3V2O8", "space_group": "Cmc2_1", "property": "surface energy and band edges", "of": {"face": "(1 3 0)", "termination": "O (out of CoO2), with CoO (out of CoVO) at 0.42 Å, half a plane of O at 0.81 Å, V (out of CoVO) at 1.18 Å, O at 1.32 Å, CoO (out of CoO2) at 1.60 Å and O at 1.86 Å beneath it as cut"}, "method": {"name": "r²SCAN+U (U = 2.3 eV on Co and 1 eV on V) on a slab", "program": "dft"}, "notes": ["The cut isn't flat, but goes round some atoms.", "The cut breaks 22.5 Co–O (2.03 to 2.16 Å) bonds per nm², for the two new faces together.", "In the slab, the orbitals that have a U started from the crystal's own filling. The free atoms were slightly shaken. The outer ions' other fillings weren't searched, and one may lie lower.", "The slab is bare and stoichiometric. A learned potential (PET-OMat) chose its cut and starting positions, from which r²SCAN+U relaxed it.", "The remaining notes are on the crystal's structure and ground state.", "The crystal's structure is within 0.1 Å of space group Cmce.", "In our tests on oxides, the gap in r²SCAN with a U missed measured ones by 0.5 eV on average, and was about as often too wide as too narrow.", "r²SCAN+U can choose the wrong magnetic order, or give one to a crystal that really has none.", "With a U, an order of the d orbitals can distort a crystal far more than it really does."], "caution": "Some of these results are doubtful; see the notes after them.", "values": {"surface_energy_J_per_m2": null, "ionisation_energy_eV": null, "electron_affinity_eV": null}, "structure": {"cell": {"a": 6.023, "b": 11.518, "c": 8.294}, "sites": [["Co", "4a", 0, 0.2482, 0], ["Co", "8b", 0.2496, 0.3834, 0.2484], ["V", "4a", 0, 0.1273, 0.3815], ["V", "4a", 0, 0.3725, 0.6189], ["O", "4a", 0, 0.0003, 0.7745], ["O", "4a", 0, 0.2484, 0.247], ["O", "4a", 0, 0.2502, 0.7521], ["O", "4a", 0, 0.4983, 0.7294], ["O", "8b", 0.23, 0.3687, 0.4995], ["O", "8b", 0.2305, 0.1333, 0.5004]], "relaxed_in": "r²SCAN+U (U = 2.3 eV on Co and 1 eV on V)", "starting_structure": "a measured one from the Crystallography Open Database", "slab": {"atoms": 104, "thickness_A": 12.9, "surface_cell": {"a": 8.29, "b": 10.71, "gamma": 90.0}}}, "ground_state": {"method": "r²SCAN+U", "program": "dft", "energy_above_hull_meV_per_atom": 0, "magnetic_order": "ferromagnetic"}, "notes_on_the_results": {"notes": ["The slab, or the cell that it's set against, may not have kept the crystal's state of spins and orbitals. So its figures are unreliable, and none is given as a value.", "The remaining notes are on the crystal's structure and ground state.", "The crystal's relaxation began in space group Cmce with 26 atoms in the primitive cell, and didn't keep that symmetry."], "on_the_method": {"known_error": "None applies, since it gives no value."}}, "run_times": {"this_property": ["The learned potential PET-OMat, first guess at the structure, which DFT may not use (26 atoms): 17 s on 4 vCPUs (AMD EPYC).", "The learned potential PET-OMat, screening and relaxations of candidate slabs, 4 runs: from 1.8 min (at most 96 atoms, 1 face) to 18 min (at most 200 atoms, 9 faces) on 16 vCPUs, summing to 30 min.", "r²SCAN+U relaxation in a fixed cell, 7 runs (spin-polarised): from 51 s (26 atoms, 48 k-points, 5 steps) to 11 min (104 atoms, 4 k-points, cell with vacuum, 7 steps) on 16 vCPUs (AMD EPYC), summing to 32 min.", "r²SCAN+U single point (26 atoms, 48 k-points, spin-polarised): 80 s on 4 vCPUs (Intel Xeon).", "r²SCAN+U single point, 7 runs (spin-polarised): from 21 s (26 atoms, 60 k-points) to 2.5 min (78 atoms, 12 k-points, cell with vacuum) on 16 vCPUs (AMD EPYC), summing to 7.9 min.", "r²SCAN+U single point with band energies (78 atoms, 12 k-points, bands at 20 k-points, spin-polarised, cell with vacuum): 5.1 min on 16 vCPUs (AMD EPYC).", "r²SCAN+U single point with band energies (26 atoms, 32 k-points, bands at 1 k-point, spin-polarised): 43 s on 4 vCPUs (Intel Xeon).", "HSE06 single point with band energies (26 atoms, 32 k-points, bands at 2 k-points, spin-polarised): 3.8 min on 16 vCPUs (AMD EPYC).", "HSE06 single point, with its SCF unconverged (52 atoms, 4 k-points, spin-polarised, cell with vacuum): 7.9 min on 16 vCPUs (AMD EPYC).", "HSE06 single point (52 atoms, 4 k-points, spin-polarised, cell with vacuum): 3.0 h on 16 vCPUs (AMD EPYC).", "Together these used 71 vCPU-hours.", "These runs were for 3 cuts of its faces together."]}}